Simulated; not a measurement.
{"formula": "Ag2ZnF8", "space_group": "P2_1/c", "property": "large polarons", "method": {"name": "r²SCAN, by Fröhlich's model and Feynman's solution of it, from the band masses, the Born charges and the vibrations at Γ", "program": "dft", "known_error": "In our tests on six simple semiconductors and halides, the electrons' coupling lay within 20% of the value that follows from measurements in five (listed by Devreese, arXiv:cond-mat/0004497) and was half of it in CuCl (whose measured phonon we took from memory), and holes, edges of d or f bands and compounds of Pb, Bi or Po weren't tested."}, "notes": ["Masses are in electron masses, at the polar phonons' energy from each band edge, and α is the Fröhlich coupling. The model leaves out short-range forces, which can trap a carrier whatever its α.", "Here k is in the reciprocal vectors of the cell that is given.", "The remaining notes are on the crystal's structure and ground state.", "In our tests on oxides and fluorides of Cu or Ag that is beyond divalent, the gap in r²SCAN was typically 45 to 65% narrower than HSE06's, which may itself be too wide."], "caution": "Some of these results are doubtful; see the notes after them.", "values": {"electron_frohlich_coupling": 3.63, "electron_polaron_binding_meV": 134, "electron_polaron_mass_m_e": null, "hole_frohlich_coupling": null, "hole_polaron_binding_meV": null, "hole_polaron_mass_m_e": null, "mean_longitudinal_polar_phonon_meV": 36}, "structure": {"cell": {"a": 5.497, "b": 5.165, "c": 10.981, "beta": 108.86}, "sites": [["Ag", "4e", 0.359, 0.2246, 0.3254], ["Zn", "2a", 0, 0, 0], ["F", "4e", 0.0577, 0.1423, 0.1795], ["F", "4e", 0.1582, 0.1997, 0.4419], ["F", "4e", 0.3353, 0.6925, 0.5319], ["F", "4e", 0.4421, 0.7347, 0.2881]], "relaxed_in": "r²SCAN", "starting_structure": "a guess, made by putting other elements into another crystal's structure, and relaxing or resizing it with learned potentials"}, "ground_state": {"method": "r²SCAN", "program": "dft", "energy_above_hull_meV_per_atom": 0, "magnetic_order": "none"}, "notes_on_the_results": {"notes": ["ε∞ is 3.53 and ε₀ is 6.17, and 1/ε∞ − 1/ε₀, as a mean over directions, is 0.122. The longitudinal polar modes that screen most lie between 11 and 76 meV. One mean stands for them only roughly.", "Electrons, at the zone-boundary point k = (0.5, 0, 0): the conductivity mass is 1.3, and α uses ⟨√m⟩² = 1.8, over 2 bands. Summed over the polar modes, α is 3.63, and with a mean phonon of 35 meV the length √(ħ/2mω) is 7.7 Å. The polaron is bound by 134 meV, and its mass is 4.5. With the band's anisotropy, the coupling adds to the polaron's mass, to first order, as α = 5.17 would in a round band. The bands' mixing, which is left out, would make the polaron heavier. By direction and band, the masses run from about 0.50 to 35 or more, so one mass stands for them only roughly. The band is no ellipsoid, and by a rough estimate its warping could change the polaron's mass by over a fifth. So the polaron's mass counts as no value. At 0.61 Å⁻¹ from this edge the band is still within 0.04 eV of it, so these carriers' values are rough.", "Holes, at the zone-boundary point k = (0, 0.5, 0.5): the conductivity mass is 4.5, and α uses ⟨√m⟩² = 5.2, over 2 bands. Summed over the polar modes, α is 5.58, and with a mean phonon of 36 meV the length √(ħ/2mω) is 4.5 Å. The polaron is bound by 219 meV, and its mass is 42. With the band's anisotropy, the coupling adds to the polaron's mass, to first order, as α = 7.74 would in a round band. The bands' mixing, which is left out, would make the polaron heavier. By direction and band, the masses run from about 1.9 to 28 or more, so one mass stands for them only roughly. The polaron's binding and mass are unsure, since so strongly coupled a carrier may well trap itself and hop, which a large polaron's model doesn't describe. None of these numbers for the holes counts as a value, since in r²SCAN another valley at a point near k = (0.47, 0.47, −0.03), or a flat stretch of the band, lies within 0.05 eV of their edge, and the model leaves that out.", "Each band within 0.12 eV of an edge is calculated out to 0.4 Å⁻¹ from it, and interpolated smoothly between the calculated directions. The conductivity mass is from the carriers' mean squared speed in those bands, by Boltzmann's weights. Their kT is set to two fifths of the phonons' energy, so that a parabolic band's current would be carried at that energy.", "For the coupling and the range of masses, a band is taken as a parabola in each direction, which understates α and the polaron's mass where it flattens further out. Where it doesn't reach the phonons' energy, the parabola is fitted where it comes nearest to that, and is rough. In the coupling, a split-off band counts by its Boltzmann factor at 300 K, or is left out if it's over 0.04 eV away and flat in some direction. A polaron's mass is the conductivity mass times the factor that Feynman's whole solution gives for the ellipsoid that best fits its band.", "With so narrow a calculated gap, ε∞ and a light band's mass can be far off, and the polarons' values with them."]}, "run_times": {"this_property": ["r²SCAN DFPT Γ-point phonons, permittivity and Born charges with their ground state (22 atoms, 90 k-points, further k-points of its own for the field's response): 4.2 min on 16 vCPUs (Intel Xeon).", "r²SCAN single point with band energies, 2 runs (22 atoms, 36 k-points, bands at 105 k-points): 20 to 24 s each on 16 vCPUs (Intel Xeon).", "r²SCAN single point with band energies, 2 runs (22 atoms, 36 k-points): 19 s (bands at 20 k-points) and 21 s (bands at 18 k-points) on 4 vCPUs (Intel Xeon).", "r²SCAN single point with band energies (22 atoms, 36 k-points, bands at 169 k-points): 38 s on 4 vCPUs (Intel Xeon).", "Together these used 85 vCPU-minutes."]}}